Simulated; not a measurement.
{"formula": "LuMnSi", "space_group": "Pnma", "property": "plasma frequency and Fermi velocity", "method": {"name": "r²SCAN", "program": "The DFT code and BoltzTraP2 26.3.1", "known_error": "In our tests on 28 metals, its plasma frequencies missed the measured ones by 13% in the median and were mostly too high, most of all in the magnets Fe and FeSn, at 1.7 and 2.6 times the measured."}, "notes": ["BoltzTraP2 interpolated the bands from 440 irreducible k-points. The sums over the Fermi surface are at 300 K, without spin–orbit coupling. The plasma frequency is Drude's, unscreened. All electrons are taken to have one mean free path λ, which isn't calculated. Correlations that make electrons heavier are left out.", "These are the figures of the magnetic order that is given, and can change much with that order.", "The remaining notes are on the crystal's structure and ground state.", "r²SCAN can give a metal moments that are too large, or that the real one lacks, and can choose the wrong order.", "r²SCAN's large moments on Mn made several metals' volumes over 5% too large in our tests."], "values": {"plasma_frequency_eV": 2.09, "rms_fermi_velocity_1e5_m_per_s": 2.12, "resistivity_times_mean_free_path_1e-16_ohm_m2": 25.1, "lowest_plasma_frequency_eV": 1.89, "highest_plasma_frequency_eV": 2.39, "resistivity_times_mean_free_path_along_best_axis_1e-16_ohm_m2": 18.6, "resistivity_times_mean_free_path_along_worst_axis_1e-16_ohm_m2": 30.6}, "structure": {"cell": {"a": 6.79, "b": 4.017, "c": 7.851}, "sites": [["Lu", "4c", 0.0223, 0.25, 0.1825], ["Mn", "4c", 0.1443, 0.25, 0.5633], ["Si", "4c", 0.2742, 0.25, 0.8816]], "relaxed_in": "r²SCAN", "starting_structure": "a measured one from the Crystallography Open Database"}, "ground_state": {"method": "r²SCAN", "program": "dft", "energy_above_hull_meV_per_atom": 0, "magnetic_order": "antiferromagnetic"}, "notes_on_the_results": {"notes": ["The plasma frequency is 2.39 eV along b, 1.97 along a and 1.89 along c, with a root mean square of 2.09. On their own k-mesh, these sums have 0.67 states per eV and atom at the Fermi level.", "The resistivity times λ is 18.6 × 10⁻¹⁶ Ω m² along b, 30.5 along a and 30.6 along c, with a harmonic mean of 25.1."]}, "run_times": {"this_property": ["r²SCAN single point with band energies, 6 runs (12 atoms, 420 k-points, spin-polarised): from 44 s (bands at 75 k-points) to 94 s (bands at 320 k-points) on 16 vCPUs (AMD EPYC), summing to 7.0 min.", "BoltzTraP2, band interpolation and Boltzmann transport, 3 runs (12 atoms, 12 bands): from 5 s (75 irreducible k-points) to 5 s (440 irreducible k-points) on 4 vCPUs (AMD EPYC), summing to 15 s.", "Together these used 1.9 vCPU-hours."]}}